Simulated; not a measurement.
{"material": "amorphous SiO₂/largely crystalline HfO₂ with an oxide layer of 50% Ce and 50% Sn", "family": "dipole layers between amorphous silica and largely crystalline hafnia", "design": {"dopant": "Sn", "codopant": "Ce", "share": 50}, "added_cations_1e14_per_cm2": {"Ce": 3.63, "Sn": 3.63}, "method": "Learned potentials made this structure. NEP89 quenched the two films, and PET-MAD relaxed them, and then, with every mass set to 25 u, melted the middle of the stack at 5000 K, held it at 3200 K for 4.5 ps, cooled it to 1400 K in 9 ps and then to 100 K, and relaxed it. r²SCAN at 500 eV (PAW, Γ point, dipole correction) then relaxed it for up to 12 steps, towards 0.12 eV/Å. Atoms tagged 0 stayed where the potentials put them, and those tagged 2 moved as one body. The undoped stacks' and crystalline oxides' values were calculated beforehand in the DFT code, with the same PAW files. A threshold shift is the vacuum step of a blank, which is the same stack with a layer of HfO₂, less this stack's.", "check_against_measurements": "This method missed its check: for six elements, differences between mean shifts were 0.32 V off, where 0.25 was allowed and predicting no change gives 0.44. That supports a large change's direction, and not its size. The other quantities are unchecked. No measured shift was compared for Ce. No measured shift was compared for Sn.", "limits": "There is no silicon channel, gate metal or fixed charge, and the layer was put at the interface by hand. The potentials have no explicit long-range electrostatics. PET-MAD's energies favour large dipoles more than r²SCAN's do, so it probably exaggerates differences between layers. The slab's free faces can set its gap. The melt's height is fixed by an assumed volume for each oxide, which the added thickness mostly repeats.", "note": "This is one small glass. Its step scatters from glass to glass by 0.6 to 1.2 V, depending on the layer, so only the mean of many is a prediction. A state's shares are as the DFT code divides it among the atoms, and another division would give other shares.", "zero_of_the_shifts": "The blank only adds HfO₂ to HfO₂, which should shift nothing, yet its vacuum step lies 0.26 ± 0.05 V from that of the stack with no layer, for an unknown cause. So the zero of these shifts is unsure by about that much, and those from the blank were mostly more negative than the measured ones.", "threshold_shift_of_all_cells_V": {"mean": -0.331, "standard_error": 0.055, "cells": 119, "mean_from_the_stack_with_no_layer": -0.073}, "r2SCAN": {"vacuum_step_hafnia_less_silica_eV": -1.251, "slab_gap_eV": 0.707, "highest_filled_state_shares": {"O": 0.96, "Si": 0.01, "Hf": 0.0, "Sn": 0.02, "Ce": 0.0}, "lowest_empty_state_shares": {"O": 0.05, "Si": 0.0, "Hf": 0.0, "Sn": 0.0, "Ce": 0.95}, "threshold_shift_V": -0.166, "largest_force_left_eV_per_angstrom": 0.11, "dopants": {"Ce": {"effective_coordination_number": 5.4, "oxygen_bond_angstrom": 2.232, "share_of_its_oxygens_on_Si": 0.45, "share_of_its_oxygens_on_Hf": 0.5}, "Sn": {"effective_coordination_number": 5.04, "oxygen_bond_angstrom": 2.029, "share_of_its_oxygens_on_Si": 0.53, "share_of_its_oxygens_on_Hf": 0.42}}, "Si_O_Si_bridges": 39, "oxygens_on_one_Si": 18, "O_O_bonds": 0}, "structure_from_the_learned_potentials": {"cell_angstrom": [10.5, 10.5, 30.0], "elements": "O O O O O O Si O O O O O Si Si O O Si O O Si O O Si Si O O O Si O Si Si O O O O O Si O O O Si O O Si Si Si O Si Si Si Si Si O O Si Si O O O O O Si O O Si O O O O O O O Hf O Hf Hf O Hf Hf Hf O Hf O O O O O O O Hf Hf O Hf Hf O O O O Hf O O O Hf O O O O Hf O O O O O Hf O O O Hf Hf Hf O Hf O O O Hf Hf O O O O O O O O O O Hf Hf O O O Hf O O O Sn Ce O O O Ce O Sn O Sn O Ce O Sn O O Ce O O O O O", "tags": "110111010000111101000011111101010110011010100010111110011111100110000001211121212222122121212111212211212112111221112111122221221122122221211122111111111111111111111111", "positions_angstrom": [[7.316, 5.221, 12.388], [3.654, 6.636, 18.9], [5.738, 10.232, 6.524], [9.562, 3.968, 11.766], [3.302, 8.446, 14.928], [3.823, 1.348, 11.077], [6.43, 6.566, 7.753], [2.109, 7.873, 12.084], [1.25, 0.537, 7.637], [0.655, 1.933, 5.517], [3.642, 8.702, 6.962], [6.142, 5.999, 9.274], [6.364, 7.566, 15.317], [5.164, 6.9, 10.311], [10.04, 1.322, 9.324], [2.883, 5.76, 13.763], [0.728, 7.141, 8.153], [2.001, 2.297, 9.764], [9.621, 7.134, 5.607], [8.644, 1.46, 8.492], [10.139, 5.967, 7.911], [3.02, 0.403, 5.844], [3.376, 4.308, 13.352], [7.765, 0.907, 12.713], [5.389, 10.082, 10.277], [7.354, 1.146, 14.239], [9.933, 5.095, 15.065], [0.621, 8.434, 17.123], [0.461, 9.756, 5.412], [5.953, 9.264, 11.546], [0.999, 1.764, 8.674], [4.48, 6.295, 11.593], [2.16, 6.698, 7.501], [0.963, 7.59, 9.707], [5.098, 10.157, 17.088], [4.944, 6.432, 7.038], [1.363, 0.512, 6.021], [7.703, 2.554, 9.237], [10.038, 7.581, 16.306], [7.773, 0.113, 8.266], [3.92, 0.124, 9.992], [8.379, 9.39, 6.095], [7.849, 6.923, 15.224], [7.14, 9.61, 7.152], [4.124, 10.233, 6.902], [3.674, 7.267, 7.673], [1.033, 9.935, 16.597], [10.28, 2.947, 6.502], [1.533, 8.643, 10.842], [1.332, 0.602, 15.452], [0.397, 0.276, 12.583], [6.187, 5.166, 13.547], [3.101, 3.362, 14.648], [0.056, 8.493, 7.558], [9.87, 8.713, 6.105], [2.488, 2.235, 11.31], [7.278, 10.053, 12.037], [0.344, 9.612, 11.466], [2.723, 3.657, 12.0], [4.99, 4.196, 13.142], [9.416, 0.94, 12.754], [9.252, 5.818, 6.555], [8.962, 2.128, 7.04], [6.371, 7.876, 10.821], [9.15, 6.292, 15.902], [9.746, 4.379, 5.911], [3.961, 7.389, 9.268], [6.796, 8.162, 7.816], [7.65, 5.815, 6.96], [4.055, 0.388, 8.395], [0.745, 3.134, 7.817], [2.606, 9.688, 10.166], [5.195, 6.404, 23.058], [5.346, 4.045, 20.531], [1.878, 5.536, 18.79], [8.682, 5.307, 19.285], [5.194, 2.52, 24.531], [6.938, 8.009, 20.463], [3.444, 3.816, 24.162], [1.685, 0.081, 19.229], [1.695, 2.521, 24.534], [6.946, 9.067, 24.159], [10.445, 0.038, 22.773], [6.944, 2.567, 22.577], [8.369, 10.479, 17.029], [5.197, 7.772, 24.529], [5.194, 10.213, 24.583], [1.678, 9.201, 20.661], [3.442, 2.566, 22.576], [5.3, 5.382, 18.984], [3.444, 9.067, 24.159], [8.823, 9.11, 20.474], [6.942, 3.816, 24.161], [10.341, 2.661, 20.369], [5.484, 7.369, 16.672], [9.814, 3.61, 18.608], [3.444, 0.039, 22.77], [7.06, 4.381, 14.691], [8.692, 6.403, 23.059], [10.448, 7.817, 22.573], [5.103, 9.214, 20.678], [8.649, 1.372, 20.845], [10.445, 9.064, 24.16], [1.42, 4.023, 20.18], [3.446, 5.289, 22.772], [8.596, 2.828, 16.055], [7.46, 2.379, 12.05], [1.694, 6.403, 23.057], [1.561, 4.394, 17.119], [5.238, 4.704, 16.99], [2.845, 0.978, 15.869], [8.695, 7.772, 24.53], [8.694, 10.213, 24.588], [6.956, 2.716, 20.432], [5.195, 6.699, 20.916], [8.668, 3.922, 20.777], [10.445, 2.564, 22.579], [8.559, 0.061, 19.007], [10.479, 7.872, 20.44], [5.198, 0.058, 19.145], [1.618, 1.404, 20.875], [5.196, 1.153, 23.059], [3.446, 7.816, 22.575], [1.694, 4.962, 24.584], [5.194, 4.963, 24.586], [6.765, 0.29, 15.981], [1.694, 1.153, 23.061], [8.696, 2.522, 24.534], [7.063, 3.982, 18.714], [5.215, 1.429, 20.87], [8.691, 4.962, 24.587], [6.943, 5.289, 22.772], [1.788, 6.659, 20.832], [6.948, 7.817, 22.574], [1.694, 7.771, 24.528], [6.947, 0.041, 22.771], [1.695, 10.212, 24.587], [3.477, 7.971, 20.463], [10.443, 3.817, 24.163], [7.008, 6.543, 19.062], [6.858, 9.33, 18.961], [8.739, 6.649, 20.939], [8.696, 1.154, 23.062], [10.442, 5.289, 22.773], [10.451, 1.1, 18.954], [3.341, 1.333, 18.791], [10.342, 3.554, 16.681], [3.637, 2.864, 16.556], [1.339, 1.509, 12.155], [1.951, 7.517, 17.296], [5.645, 6.634, 14.104], [7.821, 4.092, 10.609], [8.6, 5.382, 17.141], [3.673, 7.482, 13.197], [0.945, 10.365, 14.055], [3.823, 8.517, 16.789], [4.809, 9.042, 12.625], [3.396, 2.909, 20.407], [5.784, 2.142, 16.372], [6.956, 3.783, 16.652], [3.526, 4.162, 18.682], [6.886, 1.33, 18.929], [8.966, 3.424, 13.671], [3.379, 9.268, 18.721], [0.483, 2.005, 15.543], [0.121, 8.975, 18.608], [10.46, 6.342, 19.008], [6.492, 9.107, 14.959]]}, "structure_after_r2SCAN": {"cell_angstrom": [10.5, 10.5, 30.0], "elements": "O O O O O O Si O O O O O Si Si O O Si O O Si O O Si Si O O O Si O Si Si O O O O O Si O O O Si O O Si Si Si O Si Si Si Si Si O O Si Si O O O O O Si O O Si O O O O O O O Hf O Hf Hf O Hf Hf Hf O Hf O O O O O O O Hf Hf O Hf Hf O O O O Hf O O O Hf O O O O Hf O O O O O Hf O O O Hf Hf Hf O Hf O O O Hf Hf O O O O O O O O O O Hf Hf O O O Hf O O O Sn Ce O O O Ce O Sn O Sn O Ce O Sn O O Ce O O O O O", "tags": "110111010000111101000011111101010110011010100010111110011111100110000001211121212222122121212111212211212112111221112111122221221122122221211122111111111111111111111111", "positions_angstrom": [[7.166, 4.923, 12.338], [3.57, 5.875, 19.157], [5.738, 10.232, 6.524], [9.707, 3.674, 12.308], [3.566, 8.257, 14.921], [3.825, 1.275, 11.052], [6.43, 6.566, 7.753], [2.196, 7.712, 12.07], [1.25, 0.537, 7.637], [0.655, 1.933, 5.517], [3.642, 8.702, 6.962], [6.142, 5.999, 9.274], [6.522, 7.176, 15.394], [5.143, 6.798, 10.307], [10.032, 1.342, 9.335], [2.942, 5.58, 13.853], [0.728, 7.141, 8.153], [1.932, 2.272, 9.842], [9.621, 7.134, 5.607], [8.644, 1.46, 8.492], [10.139, 5.967, 7.911], [3.02, 0.403, 5.844], [3.347, 4.081, 13.524], [7.858, 0.584, 12.83], [5.412, 10.008, 10.301], [7.482, 0.798, 14.376], [10.005, 4.504, 15.419], [0.797, 7.898, 17.185], [0.461, 9.756, 5.412], [5.937, 9.137, 11.556], [0.999, 1.764, 8.674], [4.478, 6.125, 11.576], [2.16, 6.698, 7.501], [0.975, 7.506, 9.712], [5.196, 9.687, 17.259], [4.944, 6.432, 7.038], [1.363, 0.512, 6.021], [7.727, 2.546, 9.288], [10.157, 6.936, 16.606], [7.773, 0.113, 8.266], [3.946, 0.046, 9.981], [8.379, 9.39, 6.095], [7.992, 6.471, 15.397], [7.14, 9.61, 7.152], [4.124, 10.233, 6.902], [3.674, 7.267, 7.673], [0.856, 9.408, 16.573], [10.28, 2.947, 6.502], [1.616, 8.503, 10.84], [1.29, 0.127, 15.563], [0.514, 0.014, 12.64], [6.242, 4.8, 13.659], [2.961, 3.132, 14.797], [0.056, 8.493, 7.558], [9.87, 8.713, 6.105], [2.479, 2.107, 11.362], [7.308, 9.824, 12.072], [0.406, 9.426, 11.473], [2.727, 3.482, 12.132], [4.964, 3.891, 13.386], [9.507, 0.581, 12.909], [9.252, 5.818, 6.555], [8.962, 2.128, 7.04], [6.34, 7.761, 10.851], [9.192, 5.744, 16.166], [9.746, 4.379, 5.911], [3.961, 7.389, 9.268], [6.796, 8.162, 7.816], [7.65, 5.815, 6.96], [4.055, 0.388, 8.395], [0.745, 3.134, 7.817], [2.641, 9.599, 10.167], [5.24, 5.62, 23.284], [5.39, 3.292, 20.815], [1.882, 4.694, 19.198], [8.689, 4.618, 19.521], [5.24, 1.736, 24.758], [7.011, 7.313, 20.687], [3.49, 3.032, 24.388], [1.765, -0.662, 19.507], [1.74, 1.737, 24.76], [6.991, 8.283, 24.385], [10.49, -0.747, 22.999], [6.99, 1.782, 22.803], [8.39, 9.95, 17.21], [5.243, 6.988, 24.756], [5.24, 9.428, 24.81], [1.761, 8.44, 20.933], [3.488, 1.781, 22.803], [5.291, 4.681, 19.317], [3.49, 8.283, 24.385], [8.936, 8.372, 20.56], [6.988, 3.032, 24.388], [10.37, 1.892, 20.614], [5.614, 6.937, 16.715], [9.867, 2.933, 18.845], [3.49, -0.746, 22.996], [7.153, 3.992, 14.778], [8.738, 5.618, 23.286], [10.494, 7.033, 22.799], [5.178, 8.453, 20.911], [8.679, 0.625, 21.048], [10.49, 8.28, 24.387], [1.478, 3.222, 20.507], [3.491, 4.505, 22.999], [8.545, 2.319, 16.328], [7.626, 2.078, 12.196], [1.74, 5.618, 23.283], [1.601, 3.71, 17.398], [5.219, 4.27, 17.211], [2.719, 0.6, 16.14], [8.741, 6.987, 24.757], [8.74, 9.429, 24.815], [6.998, 2.011, 20.656], [5.216, 5.935, 21.127], [8.699, 3.191, 20.99], [10.491, 1.78, 22.806], [8.567, -0.589, 19.179], [10.559, 7.147, 20.638], [5.251, -0.664, 19.378], [1.646, 0.635, 21.132], [5.241, 0.369, 23.285], [3.491, 7.032, 22.801], [1.74, 4.178, 24.811], [5.24, 4.178, 24.812], [6.839, -0.106, 16.14], [1.74, 0.368, 23.287], [8.742, 1.738, 24.76], [7.052, 3.329, 18.911], [5.292, 0.654, 21.098], [8.736, 4.178, 24.814], [6.989, 4.504, 22.998], [1.814, 5.884, 21.083], [6.994, 7.033, 22.8], [1.74, 6.987, 24.754], [6.993, -0.744, 22.998], [1.741, 9.428, 24.813], [3.532, 7.242, 20.682], [10.489, 3.032, 24.39], [7.006, 5.858, 19.318], [6.917, 8.644, 19.173], [8.789, 5.926, 21.158], [8.742, 0.37, 23.289], [10.488, 4.505, 23.0], [10.519, 0.371, 19.182], [3.393, 0.569, 19.092], [10.357, 2.949, 16.933], [3.648, 2.494, 16.661], [1.377, 1.303, 12.215], [2.2, 7.133, 17.098], [5.806, 6.315, 14.149], [8.111, 3.807, 10.881], [8.524, 4.855, 17.374], [3.751, 7.277, 13.191], [1.114, 10.034, 14.065], [3.97, 8.084, 16.801], [4.802, 8.916, 12.639], [3.48, 2.087, 20.65], [5.794, 1.735, 16.45], [6.934, 3.39, 16.798], [3.594, 3.395, 18.932], [6.91, 0.672, 19.122], [9.118, 2.833, 14.042], [3.512, 8.557, 18.937], [0.337, 1.49, 15.602], [0.448, 8.254, 18.762], [10.513, 5.612, 19.226], [6.684, 8.729, 15.07]]}, "run_times": ["melt and quench of 2 cells with the learned potential PET-MAD, 64 runs (168 atoms): 2,200 to 5,643 s each on 4 vCPUs (AMD EPYC, Intel Xeon).", "r²SCAN relaxation, 127 runs (168 atoms): 482 to 7,716 s each on 16 vCPUs (AMD EPYC, Intel Xeon).", "HSE06 single point, 4 runs (168 atoms): 494 to 1,278 s each on 16 vCPUs (AMD EPYC, Intel Xeon)."]}